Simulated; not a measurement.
{"formula": "Tb6RhBr10", "space_group": "P-1", "property": "refractive index and optical absorption", "method": {"name": "r²SCAN+rVV10 by independent particles, moved to HSE06's gap, without excitons, local fields, phonons or spin–orbit coupling", "program": "our DFT code", "known_error": "We have no test on magnets or with 4f electrons held in the core, and in our tests on 54 other crystals with direct gaps over 1.2 eV, it missed the refractive index measured below the gap by 3% on average."}, "notes": ["The onsets share the error of HSE06's gap. We have no test on such magnets, and in our tests on 44 magnetic insulators of 3d metals HSE06 missed the measured gap by 0.7 eV on average.", "Coordinates of k are in the reciprocal axes of the conventional cell.", "The remaining notes are on the crystal's structure and ground state.", "Tb is calculated as trivalent, with its 4f electrons held in the core, so their moment and levels are left out. Its PAW file is pslibrary's, regenerated with an added f projector that was set by agreement with VASP.", "r²SCAN+rVV10 can choose the wrong magnetic order, or give one to a crystal that really has none."], "caution": "Some of these results are doubtful; see the notes after them.", "structure": {"cell": {"a": 7.252, "b": 8.997, "c": 9.107, "alpha": 108.92, "beta": 97.31, "gamma": 106.16}, "sites": [["Tb", "2i", 0.0263, 0.7013, 0.9079], ["Tb", "2i", 0.1248, 0.0439, 0.7459], ["Tb", "2i", 0.3749, 0.144, 0.1848], ["Rh", "1a", 0, 0, 0], ["Br", "2i", 0.0897, 0.3719, 0.821], ["Br", "2i", 0.1978, 0.7291, 0.639], ["Br", "2i", 0.2677, 0.0877, 0.4642], ["Br", "2i", 0.3676, 0.47, 0.2782], ["Br", "2i", 0.4483, 0.817, 0.0874]], "relaxed_in": "r²SCAN+rVV10", "starting_structure": "a calculated one from the Materials Project"}, "values": {"refractive_index_at_long_wavelengths": 2.8, "electronic_permittivity": 7.86, "refractive_index_at_589_nm": 2.02, "refractive_index_at_589_nm_by_polarisation": {"at 14° from a": 1.74, "at 36° from c": 2.04, "at 56° from b": 2.28}, "birefringence_at_long_wavelengths": 0.354, "birefringence_at_589_nm": 0.542, "abbe_number": null, "onset_of_direct_absorption_at_1_per_μm_eV": 0.53, "onset_above_band_gap_eV": 0.09, "onset_of_direct_absorption_at_10_per_μm_eV": 1.51, "direct_absorption_at_589_nm_per_μm": 13, "efficiency_of_an_ideal_solar_cell_0.5_μm_thick_by_direct_absorption_percent": 10.4}, "ground_state": {"method": "r²SCAN+rVV10", "program": "our DFT code", "energy_above_hull_meV_per_atom": 0, "magnetic_order_without_4f_moments": "ferromagnetic", "kind_of_order_is_decided_in_this_method": false}, "notes_on_the_results": {"notes": ["Every transition is moved up by 0.36 eV, which makes the least direct gap 0.53 eV, as in HSE06. The band gap in HSE06 is 0.44 eV, and without phonons nothing is absorbed between the two.", "The transition across r²SCAN+rVV10's least direct gap, at a point near k = (0.25, −0.07, 0), is weak: its Kane energy 2|p|²/m is 0.02 eV, as a mean over polarisations. No transition at that point up to 3.0 eV higher has a mean Kane energy of 1 eV.", "The polarisations' onsets lie close together: their spread, from where one reaches 1 per μm to where all do, is 0.03 eV.", "Up to 8 eV, the mean ε₂, smoothed, has 5 peaks, of which the lowest in energy and the most prominent are 4.1 at 0.7 eV, 5.1 at 1.7 eV, 3.7 at 3.9 eV and 5.6 at 6.0 eV.", "Light of 589 nm lies above the direct gap, so the index there is the real part of a complex one, which we haven't tested and which can change fast with the wavelength. The mean index doesn't rise from 656 nm to 486, where it is 2.28 and 2.24, so it has no Abbe number.", "Sunlight (AM1.5G) offers 66.8 mA/cm² above the band gap of 0.44 eV, of which a film 500 nm thick on a mirror, with no reflection at its front, absorbs 59.8 by direct transitions. With only the radiative loss of a perfect absorber with that gap, a film's efficiency would be 10.4%. That is as uncertain as the absorption near the edge.", "The shift exceeds the gap that it corrects, so the strength of the absorption near the edge is uncertain. Where that absorption is strong, the index is uncertain too, even at long wavelengths. In a magnet one shift for all transitions is crude, and those within an ion's own shell, which colour many such crystals, are missing. The 4f electrons of Tb are held in the core, so every transition from or to them is missing, and the real crystal can absorb light below these onsets.", "The remaining notes are on the crystal's structure and ground state.", "The magnetic order is undecided, since no order with opposed spins was tried.", "In r²SCAN+rVV10, a gap as narrow as this crystal's is often half the real one, or less."]}, "run_times": {"this_property": ["Our DFT code, HSE06 single point with band energies, 2 runs (17 atoms, 18 k-points, spin-polarised): 13 min (bands at 12 k-points) and 15 min (bands at 14 k-points) on 32 vCPUs (AMD EPYC).", "Our DFT code, PBEsol+U single point (17 atoms, 8 k-points, spin-polarised): 25 s on 4 vCPUs (AMD EPYC).", "Our DFT code, HSE06 single point (17 atoms, 18 k-points, spin-polarised): 5.0 min on 32 vCPUs (AMD EPYC).", "Our DFT code, r²SCAN+rVV10 single point with independent-particle optics, 2 runs (17 atoms, 80 k-points, spin-polarised): 92 s (1 k-point for the optics, 58 empty bands) and 21 min (127 empty bands) on 16 vCPUs (AMD EPYC).", "Together these used 24 vCPU-hours."]}}